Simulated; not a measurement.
{"defect": "interstitial O", "place": "9.3 Å into the Si from interface 1, Si(110) under SiO₂", "stack": "SiO₂ on Si(110)", "series": ["interstitial O in a stack of SiO₂ on Si(110), by its depth at interface 2, Si(110) under SiO₂"], "model": "The clean cell has 231 atoms and is 10.9 × 11.5 Å in the plane. It repeats 19 Å of Si and 12 Å of amorphous SiO₂, with no vacuum. In the plane the Si has r²SCAN's lattice constant (a = 5.444 Å). The film is one small, fully bonded network of about 2.3 g/cm³, which stands in for the glass. The channel's atoms with one, two and three bonds to O number 10, 1 and 0 at interface 1, and 10, 0 and 0 at interface 2. The cell is one of 48 networks that were annealed by switching bonds under a model of springs, with six H atoms on chosen sorts of site. The learned potential PET-MAD relaxed the lowest, and r²SCAN chose among eight for a low energy, a clean gap, a small field in the channel and a usual density. The cell was aged until 47 anneals and pushes with PET-MAD proposed nothing that r²SCAN put 0.01 eV lower. r²SCAN then relaxed its atoms and its period. A real interface has many local structures, and this is only one.", "method": "Plane-wave PAW DFT in our DFT code, with waves that fade out about a cutoff of 510 eV and end at 561, the one k-point (¼, ¼, ¼) and 0.01 eV of Gaussian smearing. The meta-GGA r²SCAN and the screened hybrid HSE06 each relaxed all the atoms, at a fixed lattice. The learned potential PET-MAD, which knows no charge, relaxed 68 starts near this site and proposed 22 forms. Rough neutral single points, and then the relaxed states' orbitals, suggested which charges could be stable with the Fermi level between about -0.2 and 1.4 eV on HSE06's scale below. No charge past ±4 was tried, nor past ±2 in a cell that differs from the clean one only by an O atom or an added H. r²SCAN relaxed the likeliest forms, and some that were built by rule, with the charge +1 or 0. In each charge that it held, it also relaxed any new form among the lowest two that another learned potential found from those forms and 32 or more distortions. That search had two rounds, whose starts and forms are counted together, repeats included. The second had more and other distortions, and handed up to twice as many forms to r²SCAN. HSE06 relaxed the lowest of them and further starts, with the charge +1 or 0. Each charge's lowest state was then solved again, in every functional, with a free spin and a search for lower electronic states. A charge counts only if it stays at the defect. Its periodic images are removed by this study's own solution of Komsa and Pasquarello's model, with a Gaussian charge and a fitted dipole between layers of calculated permittivity, lined up at the far atoms. As a check, HSE06 relaxed each state again in a cell of twice the area, without that search. A layer's band edges are calculated apart, in the same functional on a k-mesh, and lined up by the potential at its inner atoms. They are the bulk material's, and lack a thin layer's confinement, though a monolayer's are those of the lone sheet. A crystal's have r²SCAN's shift from spin–orbit coupling, which nothing else has, and a glass's lie in the tails of its bands. No energy has vibrations or temperature.", "known_errors": "Against 10 measured levels of dangling bonds at Si and SiC under SiO₂, HSE06 was 0.58 eV off on average (28% of the gap). That failed our check, as it did no better between like cases than predicting no change. On Si its +1/0 levels were on average 0.31 eV too low (28%), and its 0/−1 levels 0.13 eV too high (12%). On SiC those of a C adatom over a second-layer C, which may not be the measured centre, were 2.01 eV too high (62%). Against 46 measured levels of main-group defects in bulk crystals, placed in the middle of such stacks' channels, HSE06 gave a value for 43, and was 0.13 eV off on average (7% of the gap). That missed our marks, but beat predicting no change between like cases. Against 24 measured levels of transition metals placed likewise, HSE06 was 0.18 eV off on average (13% of the gap). That passed our check. Against 9 measured levels in insulators, which are less surely assigned, HSE06 gave a value for 7, and was 0.54 eV off on average (8% of the insulator's calculated gap), mostly too low. That missed our marks, but beat predicting no change between like cases. Against 36 measured valence offsets at insulators, HSE06 was 0.73 eV off on average (36% of their size), mostly too low. That missed our marks, but beat predicting no change between like cases. HSE06's isotropic hyperfine couplings were a median of 22% from 9 measured ones. That missed our marks, but beat predicting no change between like cases. This stack's HSE06 barrier for holes from Si into amorphous SiO₂, as a mean over its interfaces, is 0.91 eV (20%) under the median of 4 laboratories' measurements. This stack's HSE06 barrier for electrons from the valence edge of Si into amorphous SiO₂, as a mean over its interfaces, is 0.33 eV (8%) under the median of 2 laboratories' measurements. A 4×4 k-mesh moved r²SCAN's formation energies of seven defects by up to 0.03 eV (about 1%) in a stack on Si that is 12 Å wide, and a Si vacancy's by 0.18 eV (about 5%) in one of 11 Å. The search for forms had one round unless the method says two, and it can miss a lower one, above all in a glass. After one round, a harder search put some charge over 0.1 eV lower in r²SCAN in 18 of 70 random defects, by 0.55 eV on average (19% of those formation energies) and up to 1.3. After two, a third round did so in 8 of 50 others, by 0.47 eV on average (23% of those formation energies) and up to 1.0. A state with fewer than two unpaired electrons had our DFT code's light search for lower electronic states, and its standard one lowered none of 180 such states. In 139 defects, VASP's r²SCAN levels on the same structures differed by 0.02 eV on average (0.8% of the first layer's HSE06 gap).", "notes": ["None of the other charges that were tried gave HSE06 a deep level in that range. This cell can't show a shallow level."], "conventions": "Edges, levels and orbitals count from each functional's own valence edge of Si, where that layer comes nearest to the defect. A formation energy has the Fermi level there, and exchanges atoms with O₂ molecules. Atoms keep their numbers in the clean stack. The near atoms' places count from the defect's centre, with z across the layers. Each is at its periodic image nearest that, so a bond may cross the cell's edge. An IAO charge is an atom's charge in our DFT code's intrinsic atomic orbitals.", "band_edges_eV": {"HSE06": {"Si": {"valence": 0.0, "conduction": 1.13}, "amorphous SiO₂": {"valence": -3.56, "conduction": 3.92}}, "HISS": {"Si": {"valence": 0.0, "conduction": 1.41}, "amorphous SiO₂": {"valence": -4.04, "conduction": 4.5}}, "TASK": {"Si": {"valence": 0.0, "conduction": 1.0}, "amorphous SiO₂": {"valence": -3.32, "conduction": 5.18}}, "r²SCAN": {"Si": {"valence": 0.0, "conduction": 0.76}, "amorphous SiO₂": {"valence": -2.97, "conduction": 3.39}}, "G₀W₀ from HSE06, in the bulk crystal, on HSE06's scale, with no like correction to the defect's levels": {"known_error": "G₀W₀'s edges aren't shown to be better than the hybrids'. It has no vertex terms or vibrations, its gap of Si is 1.41 eV, or 26% over the 1.12 measured at room temperature, and a start from r²SCAN made seven crystals' gaps 6 to 15% narrower.", "Si": {"valence": -0.55, "conduction": 0.86}}}, "lowest held charges as the Fermi level rises through the gap of Si": {"HSE06": ["0"], "HISS": ["0"], "TASK": ["0"], "r²SCAN": ["0"]}, "charge_states": [{"charge": "0", "formation_energy_eV": {"HSE06": -2.58, "HISS": -2.83, "r²SCAN": -2.75}, "in_HSE06": {"net_spin_moment_mu_B": 0, "atoms": [{"atom": "O232", "bonds_angstrom": {"Si60": 1.614, "Si68": 1.615}, "bond_angles_degrees": [159.3], "iao_charge": -0.92}, {"atom": "Si60", "bonds_angstrom": {"O232": 1.614, "Si48": 2.325, "Si58": 2.327, "Si59": 2.331}, "bond_angles_degrees": [99.0, 99.1, 112.2, 113.5, 114.3, 116.6], "iao_charge": 0.57, "iao_charge_in_the_clean_stack": 0.0}, {"atom": "Si68", "bonds_angstrom": {"O232": 1.615, "Si76": 2.331, "Si67": 2.336, "Si66": 2.339}, "bond_angles_degrees": [94.0, 105.9, 107.5, 114.2, 115.6, 116.6], "iao_charge": 0.57, "iao_charge_in_the_clean_stack": 0.0}], "new_bonds_angstrom": {"Si60–O232": 1.61, "Si68–O232": 1.62}, "broken_bonds_angstrom": {"Si60–Si68": 3.18}, "largest_move_of_a_host_atom_angstrom": {"within 5 Å": 0.41, "beyond": 0.11}, "included_correction_for_periodic_images_eV": 0.0, "near_atoms_angstrom": {"O232": [0.0, 0.0, 0.0], "Si60": [0.68, 0.02, -1.46], "Si68": [-1.15, 0.02, 1.13], "Si76": [0.36, 0.03, 2.9], "Si58": [1.89, -1.96, -1.33], "Si59": [1.89, 2.0, -1.28], "Si66": [-2.39, -1.94, 0.82], "Si67": [-2.39, 1.98, 0.85], "Si48": [-0.91, 0.02, -3.17], "Si81": [1.74, -1.88, 2.63], "Si69": [3.12, -1.89, 0.69], "Si84": [1.75, 1.93, 2.66], "Si70": [3.12, 1.93, 0.73], "Si72": [-0.94, -3.81, 0.77], "Si50": [0.43, -3.81, -1.16], "Si63": [-0.94, 3.85, 0.76], "Si54": [0.43, 3.86, -1.17]}}, "change of HSE06's formation energy in a cell of twice the area, eV": 0.0, "higher_forms_without_the_electronic_search": {"r²SCAN": [{"eV_higher": 0.07, "net_spin_moment_mu_B": 0, "new_bonds_angstrom": {"Si44–O232": 1.62, "Si54–O232": 1.62}, "broken_bonds_angstrom": {"Si44–Si54": 3.17}}, {"eV_higher": 0.12, "net_spin_moment_mu_B": 0, "new_bonds_angstrom": {"Si59–O232": 1.62, "Si60–O232": 1.62}, "broken_bonds_angstrom": {"Si59–Si60": 3.17}}]}}], "to_add_to_HSE06's_formation_energies_eV": {"with O from amorphous SiO₂ that is in equilibrium with the element Si": 4.29}, "charges_tried_and_not_held": {"HSE06": {"+1": "a hole lay in the stack's own filled states, wholly or in part"}, "r²SCAN": {"+1": "a hole lay in the stack's own filled states, wholly or in part"}}, "agreement_of_the_functionals": {"formation_energies_of_one_sign": "1 of 1"}, "run_times": ["r²SCAN relaxation in our DFT code (231 atoms): 48 s on 16 vCPUs (AMD EPYC).", "search of the defect's forms with the learned potential PET-MAD, 2 runs (232 atoms): 301 to 322 s each on 16 vCPUs (Intel Xeon).", "r²SCAN single point with a search for lower states in our DFT code (231 atoms): 91 s on 16 vCPUs (AMD EPYC).", "r²SCAN rough single points on the proposed forms in our DFT code, 4 runs (232 atoms): 68 to 98 s each on 16 vCPUs (AMD EPYC 9755, Intel Xeon 6975P-C).", "r²SCAN relaxation in our DFT code, 6 runs (232 atoms): 10 to 14 s each on one H100.", "relaxations with a learned potential, and not DFT, 2 runs (232 atoms): 6 to 12 s each on one shared H100.", "r²SCAN single point with a search for lower states in our DFT code (232 atoms): 11 s on one H100.", "HSE06 relaxation in our DFT code (231 atoms): 241 s on 16 vCPUs (AMD EPYC).", "HSE06 single point with a search for lower states in our DFT code, 2 runs (231 to 232 atoms): 29 to 36 s each on one H100.", "HSE06 relaxation in our DFT code, 3 runs (232 to 463 atoms): 14 to 29 s each on one H100.", "HISS single point with a search for lower states in our DFT code, 2 runs (231 to 232 atoms): 44 to 59 s each on one H100.", "TASK single point with a search for lower states in our DFT code (232 atoms): 11 s on one H100.", "TASK single point with a search for lower states in our DFT code (231 atoms): 85 s on 16 vCPUs (AMD EPYC).", "HSE06 relaxation in our DFT code (462 atoms): 34 s on one H200."]}